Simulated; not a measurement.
{"formula": "CuCrRuO6", "space_group": "Cc", "property": "a calculation that gave no result", "of": {"calculation": "magnetocrystalline anisotropy", "settings": {"functional": "r2SCAN", "self-consistent": false}}, "method": {"name": "magnetocrystalline anisotropy, for the crystal as relaxed in r²SCAN+U (U = 3 eV on Cu and 1 eV on Cr)", "program": "dft"}, "notes": ["The remaining notes are on the crystal's structure and ground state.", "A non-collinear magnetic order, of which none was calculated, may be lower.", "r²SCAN+U can choose the wrong magnetic order, or give one to a crystal that really has none.", "Where Cu is beyond divalent, the gap and the moments can be false: r²SCAN with a U gave both to LaCuO₃, whose films are paramagnetic metals (Wang et al., arXiv:2504.07369, 2025).", "With a U, an order of the d orbitals can distort a crystal far more than it really does."], "caution": "The crystal's structure or ground state is in some doubt; see the notes after the results.", "structure": {"cell": {"a": 5.12, "b": 8.263, "c": 8.803, "beta": 94.01}, "sites": [["Cu", "4a", 0, 0.0029, 0], ["Cr", "4a", 0.0006, 0.3229, 0.739], ["Ru", "4a", 0.0041, 0.3312, 0.2583], ["O", "4a", 0.1272, 0.4979, 0.6373], ["O", "4a", 0.1536, 0.17, 0.6329], ["O", "4a", 0.1654, 0.1794, 0.1284], ["O", "4a", 0.3413, 0.3205, 0.3726], ["O", "4a", 0.3422, 0.3292, 0.8664], ["O", "4a", 0.3756, 0.0018, 0.3643]], "relaxed_in": "r²SCAN+U (U = 3 eV on Cu and 1 eV on Cr)", "starting_structure": "a calculated one from the Alexandria database"}, "ground_state": {"method": "r²SCAN+U", "program": "dft", "energy_above_hull_meV_per_atom": 120, "magnetic_order": "antiferromagnetic"}, "notes_on_the_results": {"notes": ["The anisotropy is not settled, since the spins' response to spin–orbit coupling comes out unstable. An unstable response may be the method's fault, or the calculated collinear order may be no minimum.", "The remaining notes are on the crystal's structure and ground state.", "The crystal's relaxation began in space group P-31c with 18 atoms in the primitive cell, and didn't keep that symmetry.", "Against the structure on which the magnetic orders were first compared, the lowest one's relaxation shifts atoms by up to 0.10 Å.", "The crystal has moments on Ru, which has no U, and in our tests on such compounds so narrow a gap in r²SCAN+U was typically a seventh of HSE06's.", "The ground state leaves out spin–orbit coupling, which is strong on Ru, and can change or remove the moments, and with them the order and any gap."]}, "run_times": {"this_calculation": ["r²SCAN single point with force-theorem magnetic anisotropy, stopped by an error, 3 runs (18 atoms, 75 k-points, spin-polarised): 72 s to 3.3 min each on 16 vCPUs (Intel Xeon), summing to 6.0 min."]}}